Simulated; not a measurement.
{"formula": "ZnSn2Bi", "space_group": "R3m", "property": "relaxed structure and formation energy", "method": {"name": "r²SCAN+rVV10", "program": "dft"}, "notes": ["A learned potential took the relaxation's first steps, and DFT finished it. No distortion of lower symmetry was looked for, except any that an order of spins or orbitals brings, so the crystal may be unstable against one.", "The values with spin–orbit coupling rest on a further run, with no atom moved. All the others leave it out.", "The hull is built from a list of measured and predicted phases of these elements, in the same method. Most of those were relaxed by a learned potential and then loosely by DFT, which in a few left the potential's cell as it was.", "Without spin–orbit coupling, which lowers free atoms of Tl, Pb, Bi and Po, the cohesive energy is too high.", "The states at the Fermi level are averaged over about 0.1 eV.", "A label such as Sn1 counts that element's sites, in the structure's order.", "The formation energy is relative to hcp Zn, grey Sn and rhombohedral Bi.", "Our list of phases has no other structure of this formula, so none was compared."], "values": {"formation_energy_eV_per_atom": 0.144, "energy_above_hull_meV_per_atom": 144, "cohesive_energy_eV_per_atom": 2.65, "band_gap_eV": 0.0, "states_at_fermi_level_per_eV_per_atom": 0.37, "unenhanced_sommerfeld_coefficient_mJ_per_K2_per_mol_of_atoms": 0.88, "density_g_per_cm3": 7.98, "volume_Å3_per_atom": 26.64, "magnetic_order": "none", "formation_energy_with_spin_orbit_eV_per_atom": 0.143, "band_gap_with_spin_orbit_eV": 0.0, "states_at_fermi_level_with_spin_orbit_per_eV_per_atom": 0.37, "dimensions_of_bonding": 3, "is_polar": true, "nearest_neighbours_Å": {"Zn–Sn": 2.79, "Sn–Bi": 3.16}, "neighbours": {"Zn": "6 Sn (3 at 2.79 and 3 at 2.84 Å) and 1 Bi at 3.26 Å", "Sn1": "3 Zn at 2.79 Å and 3 Bi at 3.24 Å", "Sn2": "3 Zn at 2.84 Å and 3 Bi at 3.16 Å", "Bi": "6 Sn (3 at 3.16 and 3 at 3.24 Å) and 1 Zn at 3.26 Å"}, "shortest_distances_of_other_pairs_Å": {"Sn–Sn": 3.57}, "lowest_mixture_of_other_formulas": [{"formula": "Sn", "share_of_atoms": 0.5}, {"formula": "Bi", "share_of_atoms": 0.25}, {"formula": "Zn", "share_of_atoms": 0.25}], "energy_above_that_mixture_meV_per_atom": 144}, "structure": {"cell": {"a": 4.349, "c": 19.518}, "sites": [["Zn", "3a", 0, 0, 0], ["Sn", "3a", 0, 0, 0.3953], ["Sn", "3a", 0, 0, 0.5984], ["Bi", "3a", 0, 0, 0.8332]], "relaxed_in": "r²SCAN+rVV10", "before_relaxation": {"source": "a calculated one from the Alexandria database", "space_group": "R3m", "cell": {"a": 4.478, "c": 19.29}, "sites": [["Zn", "3a", 0, 0, 0], ["Sn", "3a", 0, 0, 0.3947], ["Sn", "3a", 0, 0, 0.5969], ["Bi", "3a", 0, 0, 0.8308]]}}, "notes_on_the_results": {"notes": ["No lower state came from starting with parallel or opposed spins."], "on_the_method": {"known_error": "On compounds with a large volume per atom in our tests, it missed measured formation enthalpies by 0.06 eV per atom and volumes by 1.7% on average. Its competing phases and elements may have used any of our builds. Put on one zero, their energies agreed within 0.13 meV per atom in nine of ten, but about one magnetic run in fifty ended in another state."}}, "run_times": {"relaxation_and_ground_state": ["The learned potential PET-MAD, first guess at the structure, which DFT may not use (4 atoms): 12 s on 4 vCPUs (AMD EPYC).", "r²SCAN+rVV10 single point, 7 runs: from 5 s (4 atoms, 108 k-points, spin-polarised) to 12 s (4 atoms, 320 k-points, spin-polarised, light settings) on 4 vCPUs, summing to 56 s.", "r²SCAN+rVV10 single point, 2 runs (8 atoms, spin-polarised, light settings): 10 s (160 k-points) and 11 s (196 k-points) on 16 vCPUs (AMD EPYC).", "r²SCAN+rVV10 relaxation (4 atoms, 392 k-points, 6 steps): 20 s on 4 vCPUs (AMD EPYC).", "r²SCAN+rVV10 relaxation (4 atoms, 2,048 k-points, 6 steps): 21 s on 16 vCPUs (AMD EPYC).", "r²SCAN+rVV10 single point with band energies (4 atoms, 500 k-points, bands at 213 k-points): 16 s on 4 vCPUs (AMD EPYC).", "r²SCAN+rVV10 single point with density of states (4 atoms, 1,323 k-points): 15 s on 4 vCPUs (AMD EPYC).", "r²SCAN+rVV10+SOC single point with density of states (4 atoms, 1,323 k-points): 19 s on 16 vCPUs (AMD EPYC).", "Together these used 24 vCPU-minutes."]}}